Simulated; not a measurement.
{"formula": "CrSbO5", "space_group": "C2/c", "property": "phonon spectrum", "method": {"name": "harmonic phonons by finite displacements in r²SCAN+U", "program": "The DFT code for the forces and phonopy 4.13 for the interpolation, with our own scripts for the force constants and sums", "known_error": "In our tests of r²SCAN on magnetic insulators, mostly with a U, the highest optical frequency at Γ, without any longitudinal shift, was typically 1% from the measured one and at worst 35% (17 crystals), and the entropy, which lacks the spins' part, up to 22% too low (4)."}, "notes": ["The force constants are from frozen waves at 6 distinct wavevectors, on a superlattice that is at least 10 Å across.", "The LO–TO splitting is from Born charges and ε∞ found by perturbation theory with PBEsol+U, on the crystal as relaxed in PBEsol+U, with a U of 2.8 eV on Cr, so the longitudinal modes and the highest frequency are less sure than the rest.", "The optical frequencies at Γ are without the shift of the longitudinal modes.", "The sums over the modes are given whether or not the crystal survives to each temperature, and leave out anharmonicity, thermal expansion and the spins' part.", "An instability between the calculated wavevectors could be missed, as could a weak one to a uniform strain.", "The Debye temperature is that of a Debye spectrum with the same mean frequency, and can lie far from the usual one, which rests on the sound waves.", "A negative frequency is an imaginary one.", "Wavevectors q are in the reciprocal axes of the conventional cell. After ≡ comes the shortest equivalent one.", "The values leave out spin–orbit coupling.", "The remaining notes are on the crystal's structure and ground state.", "r²SCAN+U can choose the wrong magnetic order, or give one to a crystal that really has none."], "caution": "Some of these results are doubtful; see the notes after them.", "structure": {"cell": {"a": 6.821, "b": 8.603, "c": 7.157, "beta": 112.81}, "sites": [["Cr", "4e", 0, 0.3328, 0.25], ["Sb", "4a", 0, 0, 0], ["O", "4e", 0, 0.9167, 0.25], ["O", "8f", 0.0971, 0.2103, 0.1213], ["O", "8f", 0.1915, 0.4429, 0.421]], "relaxed_in": "r²SCAN+U (U = 1 eV on Cr)", "starting_structure": "a calculated one from the Open Quantum Materials Database"}, "values": {"has_imaginary_modes": false, "highest_frequency_cm-1": 943, "optical_frequencies_at_gamma_cm-1": [68, 98, 114, 138, 149, 186, 194, 197, 228, 238, 240, 251, 259, 288, 293, 298, 320, 334, 342, 390, 419, 425, 427, 435, 457, 461, 464, 470, 491, 697, 708, 745, 765, 789, 804, 851, 871, 874, 926], "highest_longitudinal_frequency_at_gamma_cm-1": 936, "frequencies_at_zone_boundary_cm-1": {"q = (1/2, 1/2, 0)": [52, 54, 92, 102, 122, 147, 151, 171, 191, 193, 203, 218, 232, 234, 243, 263, 266, 302, 302, 315, 341, 346, 383, 413, 426, 436, 438, 457, 459, 462, 482, 497, 699, 734, 751, 793, 819, 841, 859, 875, 894, 940], "q = (0, 0, 1/2)": [55, 55, 98, 98, 112, 112, 158, 158, 183, 183, 206, 206, 228, 228, 254, 254, 310, 310, 325, 325, 339, 339, 408, 408, 424, 424, 437, 437, 463, 463, 478, 478, 716, 716, 763, 763, 794, 794, 874, 874, 935, 935], "q = (1/2, 1/2, 1/2)": [60, 67, 68, 118, 133, 155, 160, 181, 182, 197, 202, 224, 226, 229, 242, 269, 283, 289, 294, 318, 328, 344, 408, 410, 418, 430, 436, 439, 463, 467, 482, 483, 722, 729, 767, 776, 807, 836, 858, 868, 903, 932], "q = (1, 0, 0) ≡ (0, 1, 0)": [60, 71, 107, 128, 133, 154, 158, 182, 190, 211, 224, 228, 228, 229, 237, 245, 246, 289, 297, 318, 324, 368, 380, 404, 426, 427, 447, 452, 461, 465, 476, 480, 655, 768, 801, 808, 829, 832, 861, 864, 890, 929], "q = (1, 0, 1/2) ≡ (0, 1, 1/2)": [83, 83, 129, 129, 162, 162, 170, 170, 183, 183, 207, 207, 232, 232, 245, 245, 280, 280, 291, 291, 347, 347, 415, 415, 422, 422, 440, 440, 449, 449, 478, 478, 732, 732, 805, 805, 817, 817, 862, 862, 916, 916]}, "dispersion_cm-1": {"(ζ, 0, 0)": {"ζ = 0": [0, 0, 0, 68, 105, 114, 138, 149, 186, 197, 204, 228, 240, 240, 259, 270, 288, 293, 320, 334, 342, 353, 390, 419, 425, 427, 439, 457, 461, 464, 483, 491, 697, 708, 765, 776, 804, 813, 871, 874, 925, 926], "ζ = 1/2*": [51, 67, 102, 105, 130, 137, 152, 170, 183, 187, 206, 209, 231, 243, 244, 274, 278, 292, 307, 311, 328, 355, 390, 413, 413, 423, 443, 455, 461, 477, 482, 485, 689, 768, 772, 784, 814, 817, 869, 870, 902, 930], "ζ = 1": [60, 71, 107, 128, 133, 154, 158, 182, 190, 211, 224, 228, 228, 229, 237, 245, 246, 289, 297, 318, 324, 368, 380, 404, 426, 427, 447, 452, 461, 465, 476, 480, 655, 768, 801, 808, 829, 832, 861, 864, 890, 929]}, "(0, ζ, 0)": {"ζ = 0": [0, 0, 0, 68, 97, 120, 138, 149, 186, 194, 197, 228, 238, 251, 259, 271, 288, 298, 312, 320, 334, 345, 390, 419, 425, 435, 437, 457, 464, 470, 476, 491, 697, 708, 745, 765, 789, 851, 871, 873, 905, 926], "ζ = 1/2*": [-20, 48, 79, 95, 118, 135, 156, 178, 188, 189, 206, 225, 231, 248, 249, 264, 266, 294, 314, 318, 325, 352, 390, 414, 425, 426, 443, 450, 457, 474, 479, 482, 677, 729, 777, 797, 797, 841, 866, 869, 913, 919], "ζ = 1": [60, 71, 107, 128, 133, 154, 158, 182, 190, 211, 224, 228, 228, 229, 237, 245, 246, 289, 297, 318, 324, 368, 380, 404, 426, 427, 447, 452, 461, 465, 476, 480, 655, 768, 801, 808, 829, 832, 861, 864, 890, 929]}, "(0, 0, ζ)": {"ζ = 0": [0, 0, 0, 68, 98, 114, 138, 149, 194, 194, 197, 228, 238, 240, 259, 275, 288, 293, 320, 326, 334, 342, 390, 419, 425, 427, 436, 457, 461, 464, 471, 491, 697, 708, 746, 765, 804, 817, 871, 874, 925, 926], "ζ = 1/4*": [30, 47, 81, 86, 96, 113, 147, 149, 189, 190, 198, 224, 231, 233, 253, 267, 291, 312, 319, 326, 337, 341, 396, 419, 422, 422, 438, 451, 460, 463, 473, 486, 703, 724, 735, 775, 802, 803, 872, 876, 930, 930], "ζ = 1/2": [55, 55, 98, 98, 112, 112, 158, 158, 183, 183, 206, 206, 228, 228, 254, 254, 310, 310, 325, 325, 339, 339, 408, 408, 424, 424, 437, 437, 463, 463, 478, 478, 716, 716, 763, 763, 794, 794, 874, 874, 935, 935]}}, "density_of_states": {"bin_width_cm-1": 50, "percent_of_modes": [1, 7, 7, 10, 11, 8, 9, 3, 12, 10, 0, 0, 0, 1, 4, 5, 5, 6, 4]}, "mean_frequency_cm-1": 409, "mean_frequency_by_element_cm-1": {"Cr": 405, "Sb": 219, "O": 449}, "debye_temperature_of_the_mean_frequency_K": 786, "widest_gap_cm-1": 158, "branch_groups": [{"branches": 22, "range_cm-1": [0, 368], "kinetic_energy_percent": {"O": 62, "Sb": 23, "Cr": 15}}, {"branches": 10, "range_cm-1": [380, 497], "kinetic_energy_percent": {"O": 81}}, {"branches": 10, "range_cm-1": [655, 943], "kinetic_energy_percent": {"O": 82, "Cr": 16}}], "zero_point_energy_meV_per_atom": 76.2, "vibrational_free_energy_meV_per_atom": {"50 K": 76, "100 K": 74, "200 K": 66, "298 K": 51, "600 K": -31, "1000 K": -192}, "vibrational_entropy_J_per_K_mol_atoms": {"50 K": 1.3, "100 K": 4.5, "200 K": 11.8, "298 K": 18.2, "600 K": 32.5, "1000 K": 44.5}, "isochoric_heat_capacity_J_per_K_mol_atoms": {"50 K": 2.6, "100 K": 7.2, "200 K": 14.0, "298 K": 17.9, "600 K": 22.5, "1000 K": 24.0}, "isochoric_specific_heat_at_298_K_J_per_g_K": 0.493, "mean_on_site_force_constant_N_per_m": {"Cr": 736, "Sb": 516, "O": 251}, "rms_displacement_along_one_axis_at_298_K_Å": null, "rms_displacement_along_one_axis_at_0_K_Å": null, "rms_displacement_by_axis_at_298_K_Å": null}, "ground_state": {"method": "r²SCAN+U", "program": "dft", "energy_above_hull_meV_per_atom": 120, "magnetic_order": "antiferromagnetic"}, "notes_on_the_results": {"notes": ["No mode is imaginary at the wavevectors that were calculated. Between them the interpolation dips to 26i cm⁻¹ in a few modes, which is probably its own error. Calculated directly at q = (0, 2/5, 0), where it gave 26i, the lowest mode is 28 cm⁻¹.", "The zone's boundary is listed only where a wave doubles the cell. The softest mode there has 56% of its kinetic energy on Sb, 31% on O and 13% on Cr.", "The displacements are unsettled and may be far off, and the sums at 50 to 200 K are less sure than the rest, since they rest on the longest waves, which the interpolation makes too soft.", "The forces are those of its calculated antiferromagnetic order at 0 K.", "The dispersion's lines are in the reciprocal axes of the conventional cell, and run from Γ up to the wave that doubles the primitive cell. A point with * is interpolated, which is least sure for the lowest branches, and can make a real mode imaginary. At ζ = 0 the longitudinal modes have their shift for that direction. Here the interpolation may well make the lowest modes too soft.", "The remaining notes are on the crystal's structure and ground state.", "In our tests on oxides of tetravalent or pentavalent Cr, so narrow a gap in r²SCAN with a U was typically a quarter of HSE06's. So it may be several times too narrow, though the only one that we could set against measurement was too wide."]}, "run_times": {"this_property": ["r²SCAN+U single point, 113 runs (spin-polarised): from 26 s (28 atoms, 144 k-points) to 10 min (140 atoms, 36 k-points) on 16 vCPUs, summing to 3.4 h.", "r²SCAN+U single point, 8 runs (140 atoms, 36 k-points, spin-polarised): 3.4 to 4.4 min each on 32 vCPUs (AMD EPYC), summing to 32 min.", "PBEsol+U single point, 2 runs (28 atoms, 24 k-points, spin-polarised): 19 to 27 s each on 4 vCPUs (AMD EPYC).", "PBEsol+U single point, 2 runs (28 atoms, spin-polarised): 18 s (120 k-points) and 33 s (128 k-points) on 16 vCPUs.", "PBEsol+U search for the lowest filling of the orbitals (28 atoms, 8 k-points, spin-polarised, light settings): 2.3 min on 4 vCPUs (AMD EPYC).", "PBEsol+U relaxation (28 atoms, 48 k-points, spin-polarised, 6 steps): 20 s on 16 vCPUs (AMD EPYC).", "PBEsol+U single point with band energies, 2 runs (28 atoms, 120 k-points, spin-polarised): 38 s (bands at 40 k-points) and 42 s (bands at 127 k-points) on 16 vCPUs (AMD EPYC).", "PBEsol+U DFPT permittivity and Born charges with their ground state (28 atoms, 60 k-points, further k-points of its own for the field's response, spin-polarised): 2.7 min on 16 vCPUs (Intel Xeon).", "phonopy, phonon spectrum and thermal properties from given force constants (14 atoms): 4 s on 4 vCPUs (AMD EPYC).", "phonopy, phonon density of states from given force constants (14 atoms): 3 s on 4 vCPUs (AMD EPYC).", "phonopy, phonon dispersion from given force constants (14 atoms): 2 s on 4 vCPUs (AMD EPYC).", "Together these used 73 vCPU-hours."]}}